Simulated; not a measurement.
{"formula": "KLaS2", "space_group": "R-3m", "property": "point defect", "of": {"defect": "Zr on La's site"}, "method": {"name": "HSE06 supercell at one k-point, with the atoms held where r²SCAN+rVV10 left them after a search in PBEsol, and corrected for its size", "program": "VASP 6.6.1, with our DFT code for the band gap and the permittivities, and pydefect 0.10.1 for the correction"}, "notes": ["Charges from +1 to −3 were calculated, in a supercell of 48 atoms whose images lie 11.5 Å apart. There, at one mean-value k-point, away from Γ, VASP relaxed 18 defect structures with PBEsol, and then, with r²SCAN+rVV10, the best at each charge that the defect held. A relaxation stops, often at its first step in the second functional, once it is predicted to gain under 4 meV more in the first or 8 meV in the second, and that gain is counted. One that runs out of steps may have up to 50 meV left. The size correction (after Kumagai and Oba) uses a static permittivity of 7.2 to 13.9 by axis.", "VASP then ran HSE06 on four of the defect's structures and on the perfect cell, with the atoms held. Those are the states that were stable in r²SCAN or might become so, with any other spin that lay lowest in PBEsol but that neither of the two could hold, and the hybrid hasn't tested any other charge. The valence-band top is the perfect cell's highest level, moved by r²SCAN's step from its k-point to the true top, and the gap of 3.5 eV is HSE06's by our DFT code.", "Only the nearest neighbours are listed, so longer bonds may be left out.", "The remaining notes are on the crystal's structure and ground state.", "The gap in r²SCAN+rVV10 is typically 20 to 30% too narrow, by our tests."], "caution": "Some of these results are doubtful; see the notes after them.", "structure": {"cell": {"a": 4.273, "c": 21.747}, "sites": [["K", "3a", 0, 0, 0], ["La", "3b", 0, 0, 0.5], ["S", "6c", 0, 0, 0.2374]], "relaxed_in": "r²SCAN+rVV10", "starting_structure": "a measured one from the Crystallography Open Database"}, "values": {"host_band_gap_eV": 3.49, "stable_charges": [1, 0], "further_charges_may_be_stable": true, "transition_levels": [{"charges": "+1/0", "above_valence_band_eV": null, "below_conduction_band_eV": null}]}, "ground_state": {"method": "r²SCAN+rVV10", "program": "our DFT code", "energy_above_hull_meV_per_atom": 0, "magnetic_order": "none"}, "notes_on_the_results": {"notes": ["As the Fermi level rises through the gap, the defect's charge goes from +1 to 0. (+1/0) isn't settled: at a charge of 0, the study in r²SCAN, with self-interaction taken out, traps its electron, and the hybrid binds it less than that study does, and by under 0.6 eV if at all, on a structure from that study. Whatever that state's energy, the charges +1 and −1 cross 3.37 eV above the valence-band top and 0.12 eV below the conduction-band bottom, so the donor level is at least that deep. It isn't known whether the defect can turn negative.", "Counting from the valence-band top, the study from r²SCAN+rVV10's energies, in the same gap, has (+1/0) at 2.73 eV. That study's energy at a charge of 0 isn't plain r²SCAN's, whose self-interaction tends to spread a carrier. The trapped electron's energy is taken from its orbital, as calculated in the same structure without that carrier.", "At a charge of +1, it has 6 S at 2.64 Å, where La had 6 S at 2.91 Å.", "With self-interaction taken out, the study in r²SCAN traps an electron 0.76 eV from the conduction-band bottom, at a charge of 0. Methods can differ by half an eV or more on such a carrier, even on one structure.", "Where Zr has a partly filled d or f shell, its levels are less sure, since its structures and spins come from semilocal functionals, and a hybrid too can misplace such a shell. Much of the conduction-band bottom lies on La, whose 4f levels r²SCAN+rVV10 misplaces, so the defect's levels are less sure than usual.", "These further numbers aren't settled. A state at a charge of 0 isn't counted, since a carrier is bound less than in r²SCAN with its self-interaction taken out. If it is counted, then by HSE06's own states, at +1, 0 and −1, (+1/0) lies 0.44 eV below the conduction-band bottom.", "No starting structure put a second electron into the first one's distortion, so a state with two may lie lower than any here, which would deepen its level or add one.", "HSE06 often makes so wide a gap too narrow, by a few tenths of an eV or, in the widest, by over 2 eV, so levels may lie further from one edge or both than is given, and one just inside the true gap may be missed."], "on_the_method": {"known_error": "Twenty donors' levels were 0.13 eV from measured ones on average, but the eight deeper than 0.1 eV were 0.3 off and the worst 1.2."}}, "run_times": {"this_property": ["Our DFT code, r²SCAN single point, 2 runs (4 atoms): 4 s (108 k-points) and 5 s (392 k-points) on 4 vCPUs (AMD EPYC).", "Our DFT code, r²SCAN single point with band energies, 2 runs (4 atoms, 108 k-points): 5 s (bands at 68 k-points) and 6 s (bands at 8 k-points) on 4 vCPUs (AMD EPYC).", "Our DFT code, HSE06 single point with band energies (4 atoms, 108 k-points, bands at 1 k-point): 20 s on 16 vCPUs (Intel Xeon).", "Our DFT code, r²SCAN single point with band energies (4 atoms, 196 k-points, bands at 4 k-points): 5 s on 4 vCPUs (Intel Xeon).", "Our DFT code, r²SCAN DFPT Γ-point phonons, permittivity and Born charges with their ground state (4 atoms, 108 k-points, further k-points of its own for the field's response): 33 s on 4 vCPUs (Intel Xeon).", "pydefect, finite-size charge corrections, 28 runs: 2 to 4 s each on 4 vCPUs, summing to 72 s.", "Its runs, timed or not, include those on the perfect crystal, and the semilocal search for the defect's structures."]}}